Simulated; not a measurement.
{"formula": "La3Mg7Cu4", "space_group": "C2/m", "property": "optical response and colour of a metal", "method": {"name": "r²SCAN", "program": "dft", "known_error": "In our tests on 21 metals, its reflectance near 633 nm missed the measured one by 4 percentage points in the median, but by 19 to 28 in copper, TiN and AuAl₂, and in an earlier test by 38 in VN."}, "notes": ["The spectrum is that of independent particles, without local fields or spin–orbit coupling. The free electrons' damping isn't calculated, but taken as 0.1 eV. The transitions between bands are smeared by 0.1 eV, and their lifetimes, which would smooth peaks and dips, are left out.", "A reflectance is a flat surface's at normal incidence, and the colour is that of its mirror reflection in daylight. They and ε are means over polarisations. The film is free-standing and has that mean ε, and the sunlight is AM1.5G. The sphere is far smaller than the wavelength, and a value for a range is a mean over photon energy.", "r²SCAN puts the filled d bands of Cu too high, so any transitions from them begin too low, in a true metal by some tenths of an eV. r²SCAN misplaces the f levels of La, so the transitions from or to them are unreliable.", "The lowest plasmon is taken as the first energy at which ε₁ rises through zero with an ε₂ under 2, or under 5 if that zero is sharp. The strongest peak of energy loss can lie far higher. Over 8 eV ε₁ often grazes zero, so the plasmon can be many eV wide, and another zero could have counted. Its energy hasn't been tested against measurement."], "structure": {"cell": {"a": 16.156, "b": 4.578, "c": 10.11, "beta": 122.68}, "sites": [["La", "2a", 0, 0, 0], ["La", "4i", 0.3054, 0, 0.2893], ["Mg", "2c", 0, 0, 0.5], ["Mg", "4i", 0.1645, 0, 0.4288], ["Mg", "4i", 0.3225, 0, 0.9829], ["Mg", "4i", 0.487, 0, 0.703], ["Cu", "4i", 0.1142, 0, 0.8293], ["Cu", "4i", 0.3314, 0, 0.7241]], "relaxed_in": "r²SCAN", "starting_structure": "a calculated one from the Alexandria database"}, "values": {"unscreened_plasma_energy_of_free_electrons_eV": 3.15, "least_unscreened_plasma_energy_over_polarisations_eV": 2.51, "polarisation_of_plasmon_and_onset": "in the direction in which the crystal conducts best", "lowest_plasmon_eV": 11.38, "interband_onset_eV": null, "reflectance_percent": {"450 nm": 58, "550 nm": 66, "633 nm": 67, "650 nm": 68}, "permittivity_at_633_nm": {"ε1": -11, "ε2": 15}, "interband_ε2": {"0.5 eV": 99, "0.75 eV": 63, "1 eV": 46, "1.25 eV": 34, "1.5 eV": 23, "2 eV": 14, "3 eV": 6.5, "5 eV": 5.0}, "plasmonic_quality_−ε1/ε2_at_633_nm": 0.77, "colour_CIELAB": {"L*": 85, "a*": -2, "b*": 6, "C*": 7}, "sunlight_absorbed_by_an_opaque_piece_percent": 31, "daylight_through_a_10_nm_film_percent": 31, "width_of_hyperbolic_range_eV": 0.0, "absorption_of_a_small_sphere_in_water_um2_per_um3": {"400 to 700 nm": 26, "700 to 1350 nm": 4.2}, "mean_interband_ε2_from_800_to_2500_nm": 49}, "ground_state": {"method": "r²SCAN", "program": "dft", "energy_above_hull_meV_per_atom": 57, "magnetic_order": "none"}, "notes_on_the_results": {"notes": ["The free electrons' plasma energy is 3.15 eV (3.8 along b, 3.0 nearly perpendicular to the bc plane and 2.5 at 8° from c). The plasmon is given for light polarised in the direction in which the crystal conducts best. With the transitions between bands, the lowest plasmon lies at 11.38 eV, where that polarisation's ε₁ rises through zero and ε₂, with the free electrons' part, is 0.39.", "For light polarised in the direction in which the crystal conducts best, the ε₂ of the transitions between bands is already over 1 at 0.3 eV, the lowest energy that is looked at, so no onset is given. A clear window, in which it stays under 1 just above the plasmon, is looked for only where the plasmon lies under 5 eV.", "At 633 nm, depending on the polarisation, the reflectance runs from 62 to 72%, a contrast of 10 points.", "The absorption of a small sphere of it in water has no strong, clear peak between 0.5 and 5 eV, but rises to 109 μm² per μm³ by 5 eV. The sphere's plasmon needs ε₁ near −3.5 and a small ε₂.", "From 0.57 eV to 0.75 eV, ε₁ is negative for one polarisation and positive for another. But to count as hyperbolic it has to be larger in size than ε₂ in both, and no such range is 0.05 eV wide. Within that stretch it comes nearest at 0.65 eV, where ε is −53 + 74i along b and 1.8 + 75i along c."]}, "run_times": {"this_property": ["r²SCAN single point with independent-particle optics (14 atoms, 200 k-points, 100-point k-mesh for the optics, 216 bands, k·p interpolation between the k-points): 55 s on 16 vCPUs (AMD EPYC)."]}}